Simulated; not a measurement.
{"molecule": "SeS2", "what": "The cross section and rate for the ionisation of selenium disulfide by electrons, with its polarisability, in the gas", "formula": "S2Se", "about": "Each species is calculated as one molecule in vacuum, in its lowest form found. Molecules are chosen to fill series, and some have never been made.", "series": ["The ions of MS2, in the gas"], "method": {"structure": "The lowest form found of the neutral, a singlet, from starts that the learned potential OrbMol-v2 proposed. It was relaxed in ωB97X-D3(BJ), in PySCF.", "cross_section": "The binary-encounter-Bethe (BEB) model of Kim and Rudd (Phys. Rev. A 50, 3954), a formula with no fitted constant, on the binding and kinetic energies of Hartree–Fock orbitals from PySCF 2.15.1. Those are in def2-TZVP. The level with the largest share (89%) of the orbital that ωB97X-D3(BJ)'s ion lacks is moved to ωB97M-V's vertical ionisation energy, as is any that lies above that, and the others keep Hartree–Fock's energies, which are often too deep. The rates depend strongly on those levels, so they're rougher than the peak. It's the total over all the ions that a collision gives, but leaves out excitation followed by autoionisation. Orbitals of like energies are listed together. Atoms beyond Ne have that basis uncontracted, and SBKJC core potentials, after Huo and Kim (Chem. Phys. Lett. 319, 576). Ionisation from those cores is left out.", "on_G₀W₀'s_levels": "The same sum, on ωB97X-D3(BJ)'s orbitals in that basis, with their binding energies from PySCF's G₀W₀ (density-fitted, by analytic continuation), and with no level moved. Each estimates a band of the photoelectron spectrum, without spin–orbit coupling, though beyond about 20 eV a real band often breaks up into satellites. Levels that DFT puts deeper than 40 eV only keep DFT's energies, and are marked so. A level's make-up is Löwdin's, in the free atoms' orbitals. Each spin has levels of its own, which only roughly stand for the ion's multiplets.", "dipole_and_polarisability": "ωB97M-V without its VV10 term, in PySCF, with all electrons in x2c-TZVPPall and diffuse functions. The polarisability is the electronic part alone, from the dipole in small static fields."}, "checks_against_measurements": ["On 13 measured peak cross sections of main-group molecules (etchants, CO2 and halides of Si, Ga, Ge and Sn), BEB on Hartree–Fock's levels is off by a mean of 1.54 Å² (20.6%), and it misses the limits that were set beforehand (20% in values, 50% in their differences, and 85% of those with the right sign). Its mean signed error is -9.8%, and its largest is 3.71 Å². Its differences between related molecules are 38% off, and 10 of the 11 that are clearly not zero have the right sign. On those 13, BEB on G₀W₀'s levels is off by 22.7%, and misses the limits too. On 7 more (alcohols, oxides of nitrogen and C2H2), which are too few to judge, the two are off by 12.5% and 20.6%, or 16.1% and 19.5% with a rough value for SiMe4.", "The rates, and the cross sections away from the peak, aren't checked.", "On 240 measured photoelectron bands up to 20 eV, of 50 small closed-shell molecules with no metal (matched in order), G₀W₀ is off by a mean of 0.24 eV (1.6%) and at most 1.0 eV, which passes the limit of 3% that was set beforehand. On 58 measured first bands of closed shells, many with heavy atoms, G₀W₀ is off by a mean of 0.15 eV (1.3%) and at most 0.5 eV, which passes the limit of 3% that was set beforehand. Radicals' aren't checked.", "On 16 measured polarisabilities (of hydrides, halides, three metallocenes and OsO4), ωB97M-V is off by a mean of 0.31 Å³ (3.6%), which passes the limit of 6% that was set beforehand, as do its trends. It had no case like this one, so this counts as unchecked."], "doubts": ["Some of these results are doubtful; see the notes after them."], "vertical_ionisation_energy_eV": {"ωB97M-V": 9.48, "PBE0-D3(BJ)": 9.47, "r²SCAN-D4": 9.43, "B2GP-PLYP-D3(BJ)": 9.45, "CCSD(T)": 9.53}, "Hartree–Fock_orbitals_[binding_eV,kinetic_eV,electrons]": [[10.2, 19.8, 2, "moved to the ionisation energy"], [10.4, 18.0, 2], [10.5, 20.1, 2], [13.9, 16.5, 4], [14.5, 19.0, 2], [20.9, 14.9, 2], [26.0, 12.7, 2], [29.9, 10.3, 2]], "BEB_cross_section_Å²": {"10 eV": 0.1, "12 eV": 0.981, "15 eV": 2.6, "20 eV": 5.35, "30 eV": 8.59, "50 eV": 10.7, "70 eV": 10.8, "100 eV": 10.0, "200 eV": 7.44, "500 eV": 4.13, "1000 eV": 2.45}, "its_peak": {"eV": 60, "Å²": 10.9}, "BEB_rate_coefficient_for_Maxwellian_electrons_m³_per_s": {"kT = 2 eV": {"value": 4.6e-16, "with_the_methods'_highest_and_lowest_ionisation_energies": [4.5e-16, 4.6e-16]}, "kT = 3 eV": {"value": 3.4e-15, "with_the_methods'_highest_and_lowest_ionisation_energies": [3.4e-15, 3.4e-15]}, "kT = 5 eV": {"value": 2e-14, "with_the_methods'_highest_and_lowest_ionisation_energies": [2e-14, 2e-14]}, "kT = 10 eV": {"value": 9e-14, "with_the_methods'_highest_and_lowest_ionisation_energies": [9e-14, 9e-14]}}, "on_G₀W₀'s_levels": {"G₀W₀_levels_[binding_eV,kinetic_eV,electrons,make-up]": [[9.7, 19.9, 2, "96% S 3p"], [9.9, 19.4, 4, "88% S 3p"], [12.7, 15.3, 2, "54% Se 4p, 45% S 3p"], [13.1, 16.6, 2, "47% Se 4p, 42% S 3p"], [13.8, 19.0, 2, "56% S 3p, 26% Se 4p"], [18.7, 15.1, 2, "57% S 3s, 25% Se 4s"], [22.1, 12.7, 2, "76% S 3s, 22% Se 4p"], [25.8, 10.4, 2, "54% Se 4s, 32% S 3s"]], "BEB_cross_section_Å²": {"10 eV": 0.0905, "12 eV": 1.19, "15 eV": 3.17, "20 eV": 6.16, "30 eV": 9.78, "50 eV": 12.0, "70 eV": 11.9, "100 eV": 11.0, "200 eV": 8.09, "500 eV": 4.46, "1000 eV": 2.63}, "its_peak": {"eV": 58, "Å²": 12.1}, "BEB_rate_coefficient_for_Maxwellian_electrons_m³_per_s": {"kT = 2 eV": 5.6e-16, "kT = 3 eV": 4e-15, "kT = 5 eV": 2.3e-14, "kT = 10 eV": 1e-13}, "agreement": "Its first level, at 9.65 eV, is 2% above ωB97M-V's vertical ionisation energy. Its peak is 11% above that on Hartree–Fock's levels, and its rate at kT = 3 eV is 19% above theirs."}, "in_ωB97M-V": {"dipole_moment_D": 1.25, "mean_polarisability_Å³": 11.5}, "atoms_in_ωB97X-D3(BJ)_Å": "Se 0.000 0.000 0.000; S -1.905 -0.601 0.450; S 0.951 -1.314 -1.250", "notes_on_the_results": {"doubts": ["In ωB97M-V, SeS2 is a mixture of spins (⟨S²⟩ is 0.23, against 0.00 for a pure singlet), and no energy is corrected for that.", "In ωB97M-V, SeS2⁺ at the neutral's structure is a mixture of spins (⟨S²⟩ is 0.93, against 0.75 for a pure doublet), and no energy is corrected for that."]}, "run_times": ["ωB97X-D3(BJ) relaxations of a neutral species, with its vibrations, and its single points in four functionals and with spin–orbit coupling, and its ions at that structure, its Hartree–Fock orbitals and its dipole in small fields, in PySCF (3 atoms): 216 s on 4 vCPUs (AMD EPYC).", "ωB97X-D3(BJ) single points of a neutral and its cation, with the neutral's Hartree–Fock orbitals and G0W0 levels, in PySCF (3 atoms): 64 s on 4 vCPUs (Intel Xeon)."]}